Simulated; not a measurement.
{"formula": "Ba3FeUS6", "space_group": "R-3c", "property": "band gap", "method": {"name": "HSE06, without phonons or spin–orbit coupling", "program": "dft", "known_error": "We have no test on such magnets, and in our tests on four magnetic dioxides of actinides HSE06 missed the measured gap by 0.3 eV on average."}, "notes": ["Whether the gap is direct is judged in the zone of the magnetic cell, which is twice as large as the crystal's primitive cell and folds its bands.", "HSE06 can open a false gap in a magnetic chalcogenide, pnictide or intermetallic compound of V, Cr, Fe, Co or Ni that is really a metal, or make a real gap far too wide: in one of our tests three times the measured one.", "Spin–orbit coupling, which is left out, splits a partly filled f shell, and may change this gap markedly.", "The remaining notes are on the crystal's structure and ground state.", "A partly filled 5f shell has several states in r²SCAN, and a calculation can end in one that is up to 0.1 eV per atom above the lowest, with another gap and another ranking of the magnetic orders.", "The ground state's moments on uranium are the spins alone, without the orbital moments that spin–orbit coupling brings. The real moments on uranium, and their order, may be quite different, or they may vanish.", "r²SCAN puts the filled 5f levels of uranium too high and the empty ones too low, so the real gap may be much wider than r²SCAN's.", "r²SCAN+rVV10 can choose the wrong magnetic order, or give one to a crystal that really has none."], "caution": "The crystal's structure or ground state is in some doubt; see the notes after the results.", "structure": {"cell": {"a": 12.07, "c": 13.343}, "sites": [["Ba", "18e", 0.3788, 0, 0.25], ["Fe", "6b", 0, 0, 0], ["U", "6a", 0, 0, 0.25], ["S", "36f", 0.026, 0.1794, 0.3852]], "relaxed_in": "r²SCAN+rVV10", "starting_structure": "a calculated one from the Materials Project"}, "values": {"band_gap_eV": 2.28, "gap_type": "indirect", "least_direct_gap_eV": 2.36, "band_gap_with_spin_orbit_eV": null}, "ground_state": {"method": "r²SCAN+rVV10", "program": "dft", "energy_above_hull_meV_per_atom": 0, "band_gap_eV": 0.51, "band_gap_with_spin_orbit_eV": 0.43, "magnetic_order": "antiferromagnetic", "kind_of_order_is_decided_in_this_method": false}, "notes_on_the_results": {"notes": ["HSE06 with spin–orbit coupling isn't set up here for magnets. The change that the coupling makes in r²SCAN+rVV10 would leave a gap of 2.20 eV, but what it does to this partly filled shell there needn't hold in HSE06.", "The remaining notes are on the crystal's structure and ground state.", "The magnetic order is undecided, since the lowest states are too close to rank with confidence.", "The gap depends on the order: in r²SCAN+rVV10 and on the same k-points, another state, with a net moment of 2.0 μB per formula unit, has a gap that is 0.09 eV narrower.", "In its magnetic order, a distortion shifts atoms by up to 0.03 Å, which is averaged out in the structure that is given.", "The ground state's band edges weren't searched for again with spin–orbit coupling, so its gap with that may be too wide."]}, "run_times": {"this_property": ["HSE06 single point with band energies, 2 runs (44 atoms, 4 k-points, bands at 6 k-points, spin-polarised): 28 to 37 min each on 32 vCPUs (AMD EPYC).", "PBEsol+U single point, 2 runs (44 atoms, 4 k-points, spin-polarised): 11 to 15 min each on 4 vCPUs (AMD EPYC).", "PBEsol+U search for the lowest filling of the orbitals (44 atoms, 4 k-points, spin-polarised, light settings): 26 min on 16 vCPUs (Intel Xeon).", "Together these used 43 vCPU-hours."]}}